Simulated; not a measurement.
{"formula": "CsEu2F8", "space_group": "Cmmm", "property": "band gap", "method": {"name": "HSE06, without phonons or spin–orbit coupling", "program": "dft", "known_error": "In our tests HSE06 and r²SCAN disagreed on which magnets are half-metals, as on Co₂MnSi and Co₂FeSi, and we have no test of one spin's gap against measurement."}, "notes": ["HSE06 exaggerates a metal's splitting of the spins, and can make a half-metal of one that really has no such gap, or no moments.", "The calculation keeps the crystal's symmetry, so it could miss a gap that needs orbitals or charges to order, or atoms to pair.", "The remaining notes are on the crystal's structure and ground state.", "r²SCAN can make the volume of a compound of divalent Eu 5% too small. It also binds trivalent Eu too weakly, by about 0.6 eV for each Eu atom beyond its usual error, in our test against measurement.", "r²SCAN can choose the wrong magnetic order in a metal."], "caution": "Some of these results are doubtful; see the notes after them.", "values": {"band_gap_eV": 0.0, "gap_of_one_spin_eV": 8.99}, "structure": {"cell": {"a": 6.989, "b": 11.525, "c": 4.444}, "sites": [["Cs", "2a", 0, 0, 0], ["Eu", "4j", 0, 0.3213, 0.5], ["F", "4i", 0, 0.276, 0], ["F", "4l", 0, 0.5, 0.2491], ["F", "8q", 0.1899, 0.1478, 0.5]], "relaxed_in": "r²SCAN", "starting_structure": "a guess, made by putting other elements into another crystal's structure, and relaxing or resizing it with learned potentials"}, "ground_state": {"method": "r²SCAN", "program": "dft", "energy_above_hull_meV_per_atom": 7, "band_gap_eV": 0.0, "magnetic_order": "ferromagnetic", "kind_of_order_is_decided_in_this_method": false}, "notes_on_the_results": {"notes": ["It is a half-metal in HSE06: the minority spin has a gap of 8.99 eV, with the Fermi level about 0.5 eV above the gap's lower edge.", "HSE06's state is the lower of two that were found with the d or f orbitals filled differently, by 17 meV per atom.", "In r²SCAN it is a half-metal too.", "The remaining notes are on the crystal's structure and ground state.", "Its Eu has a moment of about 6 μB, which marks it as trivalent, or nearly so. The real trivalent ion has no moment in its ground state, since its orbital moment, which is left out here, cancels its spin. r²SCAN also puts its one empty majority-spin 4f level at or just above the Fermi level, which closes any real gap or makes it far too narrow.", "The magnetic order is undecided, since the lowest states are too close to rank with confidence.", "r²SCAN puts europium's filled 4f states too high, which often closes a gap, and then makes its magnetic order unreliable. In that functional the crystal's electrons nearly fill whole bands, so the real one may well be a semiconductor."]}, "run_times": {"this_property": ["HSE06 single point with band energies (11 atoms, 90 k-points, bands at 7 k-points, spin-polarised): 4.0 min on 16 vCPUs (AMD EPYC).", "PBEsol+U single point (11 atoms, 24 k-points, spin-polarised): 13 s on 4 vCPUs (Intel Xeon).", "PBEsol+U search for the lowest filling of the orbitals (11 atoms, 24 k-points, spin-polarised, light settings): 65 s on 4 vCPUs (Intel Xeon).", "PBEsol+U single point (11 atoms, 24 k-points, spin-polarised): 7 s on 4 vCPUs (Intel Xeon).", "HSE06 single point with band energies (11 atoms, 90 k-points, bands at 7 k-points, spin-polarised): 43 s on 16 vCPUs (AMD EPYC).", "Together these used 81 vCPU-minutes."]}}